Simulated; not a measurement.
{"material": "Re(0001) on VB(111) (CrB structure)", "family": "metal films on borides", "design": {"metal": "Re(0001)", "substrate": "VB(111)"}, "interface": "Re(0001) on VB(111) (CrB structure)", "metal_structure": "hcp", "model": "A clean film on a clean face, at 0 K. It is strained to a common cell with at least six of its atoms to a layer, and never to a smaller one or a multiple of that, even where the two lattices match, so it usually meets the face at many different sites. The work of adhesion is the work to part them, or twice the metal's surface energy if that is less. The contact angle follows from it by the Young–Dupré equation.", "method": "r²SCAN+rVV10 with PAW at 450 eV, in the DFT code. The learned potential PET-MAD searched for the face's reconstruction and the film's placing, and DFT relaxed the lowest that it found, with the ceramic's lower half held and the film's outer layers rigid. There is no dipole correction. Each material's crystal and surface energy, and an insulator's band edges, were calculated once beforehand, and aren't among this design's timed runs.", "check_against_measurements": {"summary": "The work of adhesion was compared with published wetting, mostly read at second hand (Samsonov 1973, Passerone 2006 and 2007, and others). Nearly all is of liquid drops, whose works were divided by 0.78, the median ratio of the liquids' measured tensions to the calculated surface energies. On 18 pairs, changes were 1.21 J/m² off, against 1.36 for predicting none. All 18 were calculated to wet fully, though 13 were measured at over 90°, perhaps on oxidised faces. Each value is then twice the metal's surface energy, whatever the substrate. With one disputed pair, Cu on TiB₂, the method is no better than predicting no change. The height is unchecked. Those pairs are all on TiB₂, ZrB₂ and HfB₂, so the other borides are unchecked, as are films of Sb, Bi and compounds.", "properties": {"work of adhesion": {"bar": "missed, with an error in a change of 1.21 J/m² where at most 0.45 was allowed, and 55% of signs right where 80% were needed", "least_change_taken_as_resolved": "1.3 J/m²"}}}, "work_of_adhesion_J_per_m2": 5.39, "work_to_part_J_per_m2": 5.39, "work_to_part_before_sides_relax_J_per_m2": 6.47, "work_to_part_by_PET_MAD_J_per_m2": 4.96, "contact_angle_degrees": 47, "metal_surface_energy_J_per_m2": 3.21, "ceramic_surface_energy_mean_of_both_faces_J_per_m2": 3.82, "first_layer_above_highest_ceramic_atom_angstrom": 1.69, "first_layer_to_nearest_ceramic_atom": {"Re–B": {"least_angstrom": 2.12, "mean_angstrom": 2.3}, "Re–V": {"least_angstrom": 2.45, "mean_angstrom": 2.59}}, "in_the_top_angstrom_of_a_cell_of_the_bare_face": "2 B and 2 V", "area_angstrom2": 52.4, "film_principal_strains": [0.059, -0.0565], "angle_as_laid_between_film_shortest_in_plane_bond_and_face_shortest_repeat_degrees": 10.5, "k_mesh": [5, 3, 1], "crystals": ["VB is indexed in Cmcm, with a = 3.025 Å, b = 7.993 Å, c = 2.954 Å, as DFT relaxed it. It started from the Crystallography Open Database's entry 2107291, which PET-MAD relaxed first."], "structure_relaxed_by_PET_MAD": {"cell_angstrom": [[-3.203, 4.091, 0.0], [-6.415, -8.181, 0.0], [0.0, 0.0, 28.463]], "elements": ["B", "B", "B", "V", "V", "V", "V", "V", "V", "B", "B", "B", "B", "B", "B", "V", "V", "V", "V", "V", "V", "B", "B", "B", "B", "B", "B", "V", "V", "V", "V", "V", "V", "B", "B", "B", "B", "B", "B", "V", "V", "V", "V", "V", "V", "B", "B", "B", "B", "B", "B", "V", "V", "V", "V", "V", "V", "B", "B", "B", "Re", "Re", "Re", "Re", "Re", "Re", "Re", "Re", "Re", "Re", "Re", "Re", "Re", "Re", "Re", "Re", "Re", "Re", "Re", "Re", "Re", "Re", "Re", "Re", "Re", "Re", "Re", "Re", "Re", "Re", "Re", "Re"], "positions_angstrom": [[-5.313, -4.562, 5.5], [-3.172, 3.619, 5.5], [-4.243, -0.472, 5.5], [-5.368, -2.404, 5.672], [-6.438, -6.495, 5.672], [-4.297, 1.686, 5.672], [-7.436, -4.029, 6.098], [-2.092, 0.062, 6.098], [-3.163, -4.029, 6.098], [-7.548, -1.814, 6.079], [-2.204, 2.276, 6.079], [-3.275, -1.814, 6.079], [-8.468, -2.63, 7.49], [-3.124, 1.46, 7.49], [-4.195, -2.63, 7.49], [-5.376, -4.514, 7.68], [-3.235, 3.667, 7.68], [-4.306, -0.424, 7.68], [-6.374, -2.068, 8.067], [-7.444, -6.159, 8.067], [-2.1, -2.068, 8.067], [-7.543, -3.944, 8.267], [-2.199, 0.146, 8.267], [-3.27, -3.944, 8.267], [-4.208, -4.767, 9.541], [-8.481, -4.767, 9.541], [-3.137, -0.676, 9.541], [-5.378, -6.646, 9.714], [-3.236, 1.535, 9.714], [-4.307, -2.555, 9.714], [-5.307, -0.118, 10.13], [-6.371, -4.194, 10.153], [-1.026, -0.101, 10.119], [-6.472, -1.993, 10.323], [-7.532, -6.077, 10.305], [-2.21, -1.994, 10.277], [-7.413, -2.807, 11.631], [-2.062, 1.287, 11.58], [-3.142, -2.816, 11.584], [-4.295, -4.697, 11.799], [-8.566, -4.692, 11.776], [-3.227, -0.604, 11.747], [-5.309, -2.241, 12.236], [-6.374, -6.328, 12.222], [-4.232, 1.849, 12.089], [-5.398, -0.048, 12.342], [-6.484, -4.122, 12.391], [-1.14, -0.023, 12.316], [-6.293, -0.844, 13.708], [-7.408, -4.993, 13.694], [-2.049, -0.857, 13.621], [-7.535, -2.777, 13.936], [-2.154, 1.331, 13.813], [-3.175, -2.74, 13.805], [-5.294, -4.31, 14.196], [-3.19, 3.74, 14.124], [-4.18, -0.28, 14.127], [-5.37, -2.126, 14.536], [-6.393, -6.277, 14.489], [-4.264, 1.889, 14.1], [-4.169, 1.977, 16.164], [-5.658, 4.065, 16.18], [-7.114, 1.63, 16.265], [-8.246, -1.147, 16.436], [-9.505, -3.462, 16.413], [-8.798, 3.676, 16.175], [-9.7, 1.089, 16.358], [-10.962, -1.235, 15.951], [-4.301, 3.632, 18.552], [-5.835, 5.737, 18.275], [-7.104, 3.224, 18.401], [-8.263, 0.614, 18.512], [-9.56, -1.909, 18.56], [-5.506, 1.153, 18.472], [-6.635, -1.41, 18.558], [-11.099, 0.128, 18.486], [-4.187, 2.129, 20.738], [-5.788, 4.174, 20.738], [-6.992, 1.617, 20.738], [-8.195, -0.939, 20.738], [-9.398, -3.496, 20.738], [-8.593, 3.662, 20.738], [-9.796, 1.106, 20.738], [-11.0, -1.451, 20.738], [-4.32, 3.662, 22.963], [-5.921, 5.708, 22.963], [-7.124, 3.151, 22.963], [-8.328, 0.595, 22.963], [-9.531, -1.962, 22.963], [-5.523, 1.106, 22.963], [-6.726, -1.451, 22.963], [-11.132, 0.083, 22.963]]}, "structure_relaxed_by_DFT": {"cell_angstrom": [[-3.203, 4.091, 0.0], [-6.415, -8.181, 0.0], [0.0, 0.0, 28.463]], "elements": ["B", "B", "B", "V", "V", "V", "V", "V", "V", "B", "B", "B", "B", "B", "B", "V", "V", "V", "V", "V", "V", "B", "B", "B", "B", "B", "B", "V", "V", "V", "V", "V", "V", "B", "B", "B", "B", "B", "B", "V", "V", "V", "V", "V", "V", "B", "B", "B", "B", "B", "B", "V", "V", "V", "V", "V", "V", "B", "B", "B", "Re", "Re", "Re", "Re", "Re", "Re", "Re", "Re", "Re", "Re", "Re", "Re", "Re", "Re", "Re", "Re", "Re", "Re", "Re", "Re", "Re", "Re", "Re", "Re", "Re", "Re", "Re", "Re", "Re", "Re", "Re", "Re"], "positions_angstrom": [[-5.313, -4.562, 5.5], [-3.172, 3.619, 5.5], [-4.243, -0.472, 5.5], [-5.368, -2.404, 5.672], [-6.438, -6.495, 5.672], [-4.297, 1.686, 5.672], [-7.436, -4.029, 6.098], [-2.092, 0.062, 6.098], [-3.163, -4.029, 6.098], [-7.548, -1.814, 6.079], [-2.204, 2.276, 6.079], [-3.275, -1.814, 6.079], [-8.468, -2.63, 7.49], [-3.124, 1.46, 7.49], [-4.195, -2.63, 7.49], [-5.376, -4.514, 7.68], [-3.235, 3.667, 7.68], [-4.306, -0.424, 7.68], [-6.374, -2.068, 8.067], [-7.444, -6.159, 8.067], [-2.1, -2.068, 8.067], [-7.543, -3.944, 8.267], [-2.199, 0.146, 8.267], [-3.27, -3.944, 8.267], [-4.208, -4.767, 9.541], [-8.481, -4.767, 9.541], [-3.137, -0.676, 9.541], [-5.378, -6.646, 9.714], [-3.236, 1.535, 9.714], [-4.307, -2.555, 9.714], [-5.306, -0.111, 10.126], [-6.366, -4.19, 10.143], [-1.025, -0.102, 10.114], [-6.473, -1.987, 10.316], [-7.533, -6.074, 10.302], [-2.205, -1.99, 10.285], [-7.412, -2.804, 11.616], [-2.061, 1.291, 11.566], [-3.139, -2.809, 11.58], [-4.299, -4.691, 11.781], [-8.565, -4.693, 11.772], [-3.23, -0.599, 11.742], [-5.305, -2.236, 12.207], [-6.376, -6.318, 12.203], [-4.232, 1.855, 12.121], [-5.395, -0.032, 12.333], [-6.483, -4.113, 12.371], [-1.132, -0.015, 12.301], [-6.296, -0.839, 13.675], [-7.379, -4.979, 13.706], [-2.049, -0.823, 13.597], [-7.523, -2.75, 13.902], [-2.16, 1.364, 13.786], [-3.177, -2.721, 13.817], [-5.25, -4.332, 14.153], [-3.151, 3.725, 14.092], [-4.18, -0.296, 14.12], [-5.372, -2.168, 14.477], [-6.378, -6.287, 14.506], [-4.313, 1.924, 14.228], [-4.142, 1.484, 16.297], [-5.423, 3.724, 15.845], [-7.2, 1.546, 16.261], [-8.404, -1.258, 16.382], [-9.378, -3.64, 16.391], [-9.06, 3.523, 16.02], [-9.767, 0.957, 16.295], [-11.078, -1.575, 16.109], [-4.266, 3.426, 18.454], [-5.762, 5.517, 18.294], [-7.049, 3.103, 18.277], [-8.268, 0.476, 18.456], [-9.466, -2.142, 18.532], [-5.55, 0.944, 18.42], [-6.68, -1.581, 18.446], [-11.044, -0.094, 18.463], [-4.224, 1.894, 20.674], [-5.825, 3.939, 20.674], [-7.028, 1.383, 20.674], [-8.232, -1.174, 20.674], [-9.435, -3.73, 20.674], [-8.63, 3.428, 20.674], [-9.833, 0.872, 20.674], [-11.036, -1.685, 20.674], [-4.356, 3.428, 22.899], [-5.958, 5.473, 22.899], [-7.161, 2.917, 22.899], [-8.364, 0.36, 22.899], [-9.568, -2.196, 22.899], [-5.56, 0.871, 22.899], [-6.763, -1.685, 22.899], [-11.169, -0.151, 22.899]]}, "run_times": ["search of a film's placings with PET-MAD (92 atoms): 52 s on 16 vCPUs (AMD EPYC).", "r²SCAN+rVV10 relaxation of a slab, 5 runs (32 to 92 atoms): 31 to 627 s each on 16 vCPUs (AMD EPYC)."]}